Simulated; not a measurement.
{"formula": "CaNiBi2", "space_group": "P4/nmm", "property": "Bader charges", "method": {"name": "r²SCAN+rVV10, with Bader's analysis of the density", "program": "our DFT code", "known_error": "In our tests on over 100 crystals, our DFT code's and VASP's mean charges of an element differed by 0.01 e in the median, and by about 0.3 e at most, in perchlorates, where our DFT code's match a calculation with all the electrons."}, "notes": ["Sites are numbered by element in the order of the structure's list, and are given only where an element's atoms differ by 0.05 e or more.", "A Bader charge is not an oxidation state: in a salt it's usually smaller, and in an alloy it also counts how the atoms share the space.", "Our own script averages the atoms' charges, and gives any maximum of the density on a bond between two like atoms of a non-metal or metalloid to those atoms.", "Electrons between the atoms, as in an electride, count as an atom's unless the density has a maximum there.", "The values leave out spin–orbit coupling."], "values": {"mean_charges_e": {"Ca": 1.37, "Ni": -0.35, "Bi": -0.51}, "charges_of_unlike_sites_e": {"Bi1": -0.57, "Bi2": -0.46}, "mean_basin_volumes_Å3": {"Ca": 14.5, "Ni": 16.5, "Bi": 33.9}}, "structure": {"origin_choice": 2, "cell": {"a": 4.514, "c": 9.708}, "sites": [["Ca", "2c", 0.25, 0.25, 0.2369], ["Ni", "2a", 0.75, 0.25, 0], ["Bi", "2b", 0.75, 0.25, 0.5], ["Bi", "2c", 0.25, 0.25, 0.8635]], "relaxed_in": "r²SCAN+rVV10", "starting_structure": "a calculated one from the Alexandria database"}, "ground_state": {"method": "r²SCAN+rVV10", "program": "our DFT code", "energy_above_hull_meV_per_atom": 60, "magnetic_order": "none"}, "run_times": {"this_property": ["Our DFT code, r²SCAN+rVV10 single point with Bader charges (8 atoms, 432 k-points): 29 s on 4 vCPUs (AMD EPYC)."]}}